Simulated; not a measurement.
{"formula": "Na", "space_group": "Im-3m", "property": "sound speeds, the Debye temperature, and rough estimates of the thermal conductivity", "method": {"name": "Christoffel's equation for sound, starting from the crystal as relaxed in MS2", "program": "VASP 6.6.1", "run_in": "MS2", "by_quantity": ["Debye temperature, longitudinal speed of sound, transverse speed of sound: MS2, from the elastic constants"], "in_general": "The elastic constants, from strained cells in the ground state's own method, give the speeds and the Debye temperature. Cahill's model gives the conductivity of a glass, and Slack's formula a rough one for the crystal, with no scattering calculated and the anharmonicity guessed from Poisson's ratio. In our test on 51 measured crystals, with r²SCAN's elastic constants, Slack's was typically off by a factor of 2.6, either way. The ground state's own program gives the stresses. Our own scripts fit the elastic constants to them, and apply the published formulas.", "as_run": ["VASP left the PAW compensation charge out of the functional (LNOAUGXC), except in each run's rough start in PBEsol."]}, "structure": {"cell": {"a": 4.195}, "sites": [["Na", "2a", 0, 0, 0]], "relaxed_in": "MS2", "starting_structure": "a measured one from the Crystallography Open Database"}, "values": {"longitudinal_sound_speed_of_a_polycrystal_in_km/s": 3.36, "shear_sound_speed_of_a_polycrystal_in_km/s": 1.66, "Debye_mean_of_the_sound_speeds_in_km/s": 1.72, "highest_sound_speed_in_any_direction_in_km/s": 3.98, "lowest_sound_speed_in_any_direction_in_km/s": 0.84, "acoustic_impedance_of_a_polycrystal_in_MRayl": 3.5, "Debye_temperature_from_the_elastic_constants_in_K": 154, "least_lattice_thermal_conductivity_at_300_K_by_Cahill's_model_in_W/(m_K)": 0.33, "lattice_thermal_conductivity_at_300_K_by_Slack's_formula_in_W/(m_K)": null}, "notes_on_the_results": {"notes": ["Sound, from the elastic constants by VASP's MS2: in a polycrystal 3.36 km/s lengthwise and 1.66 in shear, from a bulk modulus of 7.9 GPa, a shear modulus of 2.9 GPa and a density of 1.04 g/cm³. Its acoustic impedance is 3.5 MRayl.", "The three waves' speeds in km/s are 2.93, 2.49 and 2.49 along a. Over all directions they range from 0.84 to 3.98.", "Debye temperature: 154 K, from a mean speed of 1.72 km/s, which is over the single crystal's directions and weights the slowest waves most.", "Cahill's model gives 0.33 W/(m K) at 300 K for the conductivity that its lattice would have as a glass, which is roughly the least that it could have.", "In MS2 it is a metal, whose electrons carry and scatter heat, so Slack's estimate is left out.", "VASP left the PAW compensation charge out of the functional (LNOAUGXC), except in each run's rough start in PBEsol. The crystal was first relaxed again with that setting, which made its volume 0.4% smaller. This calculation doesn't test the error that LNOAUGXC itself brings.", "Each strained cell's stress is from a further run on its relaxed atoms, which was restarted until that stress changed by under 0.004 GPa."]}, "run_times": {"this_calculation": ["VASP, MS2 single point for the elastic constants, 3 runs (1 atom): from 15 s (5×5×5 k-mesh, light settings) to 15 min (23×23×23 k-mesh, restarted until its stress was steady) on 4 vCPUs (AMD EPYC), summing to 27 min.", "The learned potential PET-OMat, finite-difference Hessian to precondition DFT's relaxation for the elastic constants, 4 runs (1 atom): 1 to 13 s each on 4 vCPUs (AMD EPYC), summing to 24 s.", "VASP, MS2 relaxation for the elastic constants, 2 runs (1 atom, 3 steps): 2.1 min (11×11×11 k-mesh) and 2.9 min (15×15×15 k-mesh) on 4 vCPUs (AMD EPYC).", "VASP, MS2 relaxation in a fixed cell for the elastic constants, 2 runs (1 atom, 23×23×23 k-mesh, 1 step): 6.4 min each on 4 vCPUs (AMD EPYC).", "Together these used 3.0 vCPU-hours."]}}